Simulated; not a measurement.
{"formula": "La4Cu3In", "space_group": "Pmm2", "property": "relaxed structure and formation energy", "method": {"name": "r²SCAN", "program": "our DFT code", "known_error": "On alloys and other crystals with few anions or none in our tests, it missed measured formation enthalpies by 0.05 eV per atom and volumes by 1.5% on average. Its competing phases and elements may have used any of our builds. Put on one zero, their energies agreed within 0.13 meV per atom in nine of ten, but about one magnetic run in fifty ended in another state."}, "notes": ["A learned potential took the relaxation's first steps, and DFT finished it. No distortion of lower symmetry was looked for, except any that an order of spins or orbitals brings, so the crystal may be unstable against one.", "The hull is built from a list of measured and predicted phases of these elements, in the same method. Most of those were relaxed by a learned potential and then loosely by DFT, which in a few left the potential's cell as it was.", "In our tests the cohesive energies of 22 transition metals missed by 0.4 eV per atom on average, and a compound carries its elements' errors in proportion.", "The states at the Fermi level are averaged over about 0.1 eV.", "A label such as La1 counts that element's sites, in the structure's order.", "The formation energy is relative to double hcp La, fcc Cu and tetragonal In.", "Our list of phases has no other structure of this formula, so none was compared."], "values": {"formation_energy_eV_per_atom": -0.238, "energy_above_hull_meV_per_atom": 62, "cohesive_energy_eV_per_atom": 3.96, "band_gap_eV": 0.0, "states_at_fermi_level_per_eV_per_atom": 0.81, "unenhanced_sommerfeld_coefficient_mJ_per_K2_per_mol_of_atoms": 1.9, "density_g_per_cm3": 6.69, "volume_Å3_per_atom": 26.73, "magnetic_order": "none", "dimensions_of_bonding": 3, "is_polar": true, "nearest_neighbours_Å": {"Cu–Cu": 2.49, "Cu–In": 2.63, "La–Cu": 2.82}, "neighbours": {"La1": "3 Cu (1 at 3.10 and 2 at 3.21 Å), 4 In at 3.38 Å and 6 La (4 at 3.96 and 2 at 3.98 Å)", "La2": "7 Cu (1 at 2.84, 2 at 3.03 and 4 at 3.40 Å) and 6 La (2 at 3.61 and 4 at 3.72 Å)", "La3": "5 Cu (1 at 2.82 and 4 at 3.40 Å), 2 In at 3.26 Å and 6 La (4 at 3.72 and 2 at 3.98 Å)", "La4": "6 Cu (2 at 2.92 and 4 at 3.35 Å), 1 In at 3.23 Å and 6 La (2 at 3.61 and 4 at 3.96 Å)", "Cu1": "2 Cu at 2.49 Å (134° apart) and 7 La (2 at 3.03, 1 at 3.10 and 4 at 3.35 Å)", "Cu2": "2 In at 2.63 Å and 7 La (1 at 2.84, 2 at 3.21 and 4 at 3.40 Å)", "Cu3": "2 Cu at 2.49 Å (134° apart) and 7 La (1 at 2.82, 2 at 2.92 and 4 at 3.40 Å)", "In": "2 Cu at 2.63 Å (121° apart) and 7 La (1 at 3.23, 2 at 3.26 and 4 at 3.38 Å)"}, "lowest_mixture_of_other_formulas": [{"formula": "LaCu2", "space_group": "P6/mmm", "share_of_atoms": 0.562, "formation_energy_eV_per_atom": -0.195, "structure_is_from": "the Materials Project"}, {"formula": "La3In", "space_group": "P6_3/mmc", "share_of_atoms": 0.312, "formation_energy_eV_per_atom": -0.392, "structure_is_by_analogy": true}, {"formula": "La5In3", "space_group": "I4/mcm", "share_of_atoms": 0.125, "formation_energy_eV_per_atom": -0.547, "structure_is_by_analogy": true}], "energy_above_that_mixture_meV_per_atom": 62}, "structure": {"cell": {"a": 4.576, "b": 4.604, "c": 10.148}, "sites": [["La", "1a", 0, 0, 0], ["La", "1b", 0, 0.5, 0.5002], ["La", "1c", 0.5, 0, 0.3211], ["La", "1d", 0.5, 0.5, 0.7757], ["Cu", "1a", 0, 0, 0.6944], ["Cu", "1b", 0, 0.5, 0.2207], ["Cu", "1c", 0.5, 0, 0.5987], ["In", "1d", 0.5, 0.5, 0.0937]], "relaxed_in": "r²SCAN", "before_relaxation": {"source": "a guess, made by putting other elements into a known structure and scaling its cell", "space_group": "Pmm2", "cell": {"a": 4.522, "b": 4.568, "c": 10.342}, "sites": [["La", "1a", 0, 0, 0], ["La", "1b", 0, 0.5, 0.4956], ["La", "1c", 0.5, 0, 0.3012], ["La", "1d", 0.5, 0.5, 0.7832], ["Cu", "1a", 0, 0, 0.7], ["Cu", "1b", 0, 0.5, 0.2077], ["Cu", "1c", 0.5, 0, 0.5869], ["In", "1d", 0.5, 0.5, 0.0881]]}}, "repeats": [{"of": "relaxation and ground state", "report": ["VASP relaxed La₄Cu₃In again in r²SCAN, from our DFT code's structure but with its own starting spins, with VASP's own PAW files and energies of the elements. Our DFT code's values are in brackets.", "It has space group Pmm2, with a = 4.576 Å (4.576 Å), b = 4.602 Å (4.604 Å), c = 10.132 Å (10.148 Å), and no atom shifted by more than 0.004 Å within the cell.", "Formation energy: −0.239 eV per atom (−0.238).", "Volume: 26.67 Å³ per atom (26.73).", "Gap: 0.00 eV (0.00)."], "run_times": {"this_calculation": ["The learned potential PET-OMat, finite-difference Hessian to precondition DFT's relaxation, 2 runs (8 atoms): 8 s each on 4 vCPUs (Intel Xeon)."]}}], "notes_on_the_results": {"notes": ["The La₃In in the mixture lies 6 meV per atom below a measured form, which is in space group Pm-3m (COD 1538828).", "No lower state came from starting with parallel or opposed spins."]}, "run_times": {"relaxation_and_ground_state": ["The learned potential PET-MAD, first guess at the structure, which DFT may not use (8 atoms): 13 s on 4 vCPUs (AMD EPYC).", "Our DFT code, r²SCAN single point, 9 runs (8 atoms): from 19 s (168 k-points, light settings) to 64 s (168 k-points, spin-polarised, light settings) on 4 vCPUs (AMD EPYC), summing to 6.0 min.", "Our DFT code, r²SCAN single point, 4 runs (16 atoms, spin-polarised, light settings): from 29 s (72 k-points) to 2.8 min (84 k-points) on 16 vCPUs (AMD EPYC), summing to 5.4 min.", "Our DFT code, r²SCAN relaxation, 3 runs (8 atoms, 196 k-points): from 11 s (2 steps) to 94 s (spin-polarised, 8 steps) on 16 vCPUs (AMD EPYC), summing to 3.3 min.", "Our DFT code, r²SCAN single point with band energies (8 atoms, 210 k-points, bands at 207 k-points): 19 s on 16 vCPUs (AMD EPYC).", "Together these used 2.8 vCPU-hours."]}}